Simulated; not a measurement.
{"formula": "SrCuScSe2S", "space_group": "Cmcm", "property": "point defect", "of": {"defect": "Se vacancy"}, "method": {"name": "DD-RSH-CAM supercell at one k-point, with the atoms held where r²SCAN left them after a search in PBEsol, and corrected for its size", "program": "VASP 6.6.1, with our DFT code for the band gap and the permittivities, and pydefect 0.10.1 for the correction", "known_error": "Seven anion vacancies' levels were 0.2 eV from measured ones on average."}, "notes": ["Charges from +2 to 0 were calculated, in a supercell of 60 atoms whose images lie 9.9 Å apart. There, at one mean-value k-point, away from Γ, VASP relaxed six defect structures with PBEsol, and then, with r²SCAN, the best at each charge that the defect held. A relaxation stops, often at its first step in the second functional, once it is predicted to gain under 4 meV more in the first or 8 meV in the second, and that gain is counted. One that runs out of steps may have up to 50 meV left. The size correction (after Kumagai and Oba) uses a static permittivity of 14 to 21 by axis.", "The remaining notes are on the crystal's structure and ground state.", "r²SCAN puts Cu's and Ag's filled d levels too high, so such a compound's gap is typically 0.6 to 1.1 eV too narrow, and can close."], "caution": "Some of these results are doubtful; see the notes after them.", "values": {"host_band_gap_eV": 2.02, "stable_charges": [2, 1, 0], "further_charges_may_be_stable": true, "transition_levels": [{"charges": "+2/+1", "above_valence_band_eV": 1.14, "below_conduction_band_eV": 0.87}, {"charges": "+1/0", "above_valence_band_eV": 1.41, "below_conduction_band_eV": 0.6}]}, "structure": {"cell": {"a": 3.935, "b": 13.292, "c": 9.914}, "sites": [["Sr", "4c", 0, 0.2606, 0.25], ["Cu", "4c", 0, 0.5253, 0.25], ["Sc", "4a", 0, 0, 0], ["Se", "8f", 0, 0.3635, 0.5564], ["S", "4c", 0, 0.9319, 0.25]], "relaxed_in": "r²SCAN", "starting_structure": "a calculated one from the Open Quantum Materials Database"}, "ground_state": {"method": "r²SCAN", "program": "our DFT code", "energy_above_hull_meV_per_atom": 0, "magnetic_order": "none"}, "notes_on_the_results": {"notes": ["VASP then ran DD-RSH-CAM on three of the defect's structures and on the perfect cell, with the atoms held. Those are the states that were stable in r²SCAN or might become so, and the hybrid hasn't tested any other charge. The valence-band top is the perfect cell's highest level, moved by r²SCAN's step from its k-point to the true top, and the gap of 2.0 eV is DD-RSH-CAM's by our DFT code. DD-RSH-CAM's share of exact exchange falls from 100% at short range to 13% at long range, which is the inverse of the crystal's electronic permittivity, and is half way between at 0.4 Å. In our tests DD-RSH-CAM gives Cu₂O its measured gap, but makes those of CuCl, CuBr and CuI 0.5 to 0.8 eV too wide.", "As the Fermi level rises through the gap, the defect's charge goes from +2 to +1, then 0. (+2/+1) lies 1.14 eV above the valence-band top and 0.87 eV below the conduction-band bottom. (+1/0) lies 1.41 eV above the valence-band top and 0.60 eV below the conduction-band bottom. No negative state was found to be stable in the gap.", "Counting from the valence-band top, the study from r²SCAN's energies, in HSE06's gap of 1.6 eV, has (+2/+1) at 0.94 eV; (+1/0) at 1.02 eV. That puts (+2/+1) 0.68 eV and (+1/0) 0.59 eV below HSE06's conduction-band bottom.", "At a charge of +2, its nearest Cu (at first 2.42 Å away) moves about 0.5 Å outwards, and its 2 nearest Sc (at first 2.73 Å away) move about 0.3 Å outwards. At a charge of +1, with one unpaired electron and 69% of the atoms' spin on two Sc and one Cu, its nearest Cu (at first 2.42 Å away) moves about 0.1 Å inwards, and its 2 nearest Sc (at first 2.73 Å away) move about 0.15 Å outwards. At a charge of 0, its nearest Cu (at first 2.42 Å away) moves about 0.6 Å inwards, and its 2 nearest Sc (at first 2.73 Å away) move by under 0.05 Å on average.", "No run was made at a negative charge, since the search stops where PBEsol shows no level of the defect's own for more electrons, so such a state isn't ruled out."]}, "run_times": {"this_property": ["Our DFT code, r²SCAN DFPT permittivity and Born charges with their ground state (12 atoms, 96 k-points, further k-points of its own for the field's response): 36 s on 16 vCPUs (AMD EPYC).", "Our DFT code, RPA@r²SCAN dielectric matrix at one q-point with its ground state (12 atoms, 3 k-points, 1,082 empty bands, 150 eV screening cutoff): 28 s on 16 vCPUs (Intel Xeon).", "Our DFT code, DD-RSH-CAM single point (12 atoms, 81 k-points): 5.1 min on 16 vCPUs (Intel Xeon).", "Our DFT code, DD-RSH-CAM's screened stand-in single point with band energies (12 atoms, 81 k-points, bands at 1 k-point): 2.9 min on 16 vCPUs (Intel Xeon).", "Our DFT code, r²SCAN single point (12 atoms, 48 k-points): 14 s on 4 vCPUs (Intel Xeon).", "Our DFT code, HSE06 single point with band energies (12 atoms, 81 k-points, bands at 1 k-point): 94 s on 16 vCPUs (AMD EPYC).", "Our DFT code, r²SCAN single point with band energies (12 atoms, 96 k-points, bands at 4 k-points): 33 s on 4 vCPUs (Intel Xeon).", "Our DFT code, r²SCAN DFPT Γ-point phonons, permittivity and Born charges with their ground state (12 atoms, 96 k-points, further k-points of its own for the field's response): 53 s on 16 vCPUs (AMD EPYC).", "pydefect, finite-size charge corrections, 8 runs: 2 to 3 s each on 4 vCPUs (AMD EPYC), summing to 19 s.", "Its runs, timed or not, include those on the perfect crystal, and the semilocal search for the defect's structures."]}}